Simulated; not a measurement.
{"material": "amorphous Dy₀.₉Si₀.₁O₁.₅₅ on GaN", "family": "amorphous insulators on GaN and silicon carbide", "design": {"channel": "GaN", "host": "Dy", "guest": "Si", "share": 0.1, "nitrogen": 0}, "what": "one periodic stack of amorphous Dy₀.₉Si₀.₁O₁.₅₅ and GaN(0001), with two interfaces", "formula": "Dy36Ga120H18N120O71Si4", "method": "Quenched from the melt with the learned potential PET-MAD, and partly relaxed in r²SCAN (our DFT code) with the channel's inner planes held. The barriers use this stack's line-up, HSE06 edges for the channel, and dielectric-dependent PBE0 edges for the vibrating glass. The channel is two mirrored halves, whose backs are capped with hydrogen and face each other across a gap.", "check_against_measurements": {"summary": "Barriers for holes were compared with 18 photoemission values from three groups, mostly of simple oxides on GaN. A change of insulator within one group's values was 0.63 eV off, against 1.03 eV for predicting no change, but among the metal oxides alone it was hardly better than predicting no change. Barriers for electrons failed the same check (1.6 eV off, no better than no change), and oxynitrides, the interface's own dipole and the other properties are unchecked.", "properties": {"barrier for holes": {"bar": "missed, with an error in a change of 0.63 eV, where 0.5 was allowed and predicting no change gives 1.03", "least_change_taken_as_resolved": "0.65 eV"}}, "failed": {"barrier for electrons": "an error in a change of 1.63 eV, against a bar of 0.50 and 1.60 for predicting no change"}}, "known_limit": "Against 12 measured cases on GaN and SiC, ten of this method's conduction edges were within about 0.8 eV, as often high as low. MgO's was about 3 eV too low, and that of an oxide of Al and Ti 1.5 eV too high. So a change in the barrier for electrons between insulators was no better than predicting none. Where our DFT code holds a lanthanide's 4f shell in the core, it uses pslibrary's PAW files with an added f projector. That projector was set by agreement with VASP, so a repeat in VASP isn't wholly independent.", "caveats": ["The learned potential treated Dy as Y. DFT has Dy with its 4f shell in the core, so the edges leave out any 4f levels.", "By our own rule, a cell is partly crystallised if its cations' strongest Bragg peak is over half a perfect crystal's. Glassy ones have 0.15 to 0.4 of it, and some lie between.", "The hybrid's gaps of these glasses can miss those of real films by about 2 eV either way. Silica's is 9.9 eV against a measured 8.9 (Afanas'ev and Stesmans, 2000), and MgO's barriers on GaN are 2.3 eV for holes and 0.1 for electrons, against a measured 1.2 and 2.8 (Supardan and colleagues, 2019)."], "quench_ps": 13.8, "partly_crystallised": false, "strongest_bragg_peak_of_the_cations": 0.401, "barriers_ev": {"electrons": 1.224, "holes": 1.248}, "r2scan_gap_at_one_k_point_ev": 2.346, "largest_force_left_ev_angstrom": 0.068, "structure_from_learned_potential": {"lattice_angstrom": [[9.567, 5.524, 0.0], [-9.567, 5.524, 0.0], [0.0, 0.0, 45.533]], "sites_fractional": [["Ga", 0.0012, 0.4992, 0.6155], ["Ga", 0.1647, 0.8215, 0.6167], ["Ga", 0.0095, 0.0021, 0.6188], ["Ga", 0.1649, 0.3379, 0.6158], ["Ga", 0.3446, 0.6662, 0.6158], ["Ga", 0.3301, 0.1638, 0.6179], ["Ga", 0.4997, 0.4912, 0.6145], ["Ga", 0.6695, 0.8426, 0.6186], ["Ga", 0.5032, 0.0149, 0.6162], ["Ga", 0.6704, 0.3338, 0.6067], ["Ga", 0.8271, 0.6758, 0.6163], ["Ga", 0.8363, 0.1689, 0.6192], ["N", 0.1724, 0.6614, 0.6017], ["N", 0.3278, 0.9969, 0.6033], ["N", 0.1699, 0.1712, 0.6029], ["N", 0.3357, 0.496, 0.6011], ["N", 0.5048, 0.8454, 0.6032], ["N", 0.4973, 0.3228, 0.6003], ["N", 0.6591, 0.67, 0.602], ["N", 0.8406, 0.0034, 0.6043], ["N", 0.6752, 0.1691, 0.6002], ["N", 0.8338, 0.5078, 0.602], ["N", 0.0027, 0.8328, 0.6026], ["N", 0.9966, 0.3314, 0.6016], ["Ga", 0.168, 0.6664, 0.5592], ["Ga", 0.3323, 0.9996, 0.5598], ["Ga", 0.1667, 0.167, 0.5599], ["Ga", 0.3329, 0.4993, 0.5588], ["Ga", 0.5013, 0.8349, 0.5599], ["Ga", 0.4972, 0.3316, 0.5576], ["Ga", 0.6656, 0.6679, 0.5594], ["Ga", 0.8347, 0.0005, 0.5606], ["Ga", 0.6682, 0.1645, 0.5578], ["Ga", 0.8359, 0.5036, 0.5583], ["Ga", 0.0009, 0.8342, 0.5597], ["Ga", 0.999, 0.3322, 0.5593], ["N", 0.0, 0.5, 0.5451], ["N", 0.1667, 0.8333, 0.5451], ["N", 0.0, 0.0, 0.5451], ["N", 0.1667, 0.3333, 0.5451], ["N", 0.3333, 0.6667, 0.5451], ["N", 0.3333, 0.1667, 0.5451], ["N", 0.5, 0.5, 0.5451], ["N", 0.6667, 0.8333, 0.5451], ["N", 0.5, 0.0, 0.5451], ["N", 0.6667, 0.3333, 0.5451], ["N", 0.8333, 0.6667, 0.5451], ["N", 0.8333, 0.1667, 0.5451], ["Ga", 0.0, 0.5, 0.5021], ["Ga", 0.1667, 0.8333, 0.5021], ["Ga", 0.0, 0.0, 0.5021], ["Ga", 0.1667, 0.3333, 0.5021], ["Ga", 0.3333, 0.6667, 0.5021], ["Ga", 0.3333, 0.1667, 0.5021], ["Ga", 0.5, 0.5, 0.5021], ["Ga", 0.6667, 0.8333, 0.5021], ["Ga", 0.5, 0.0, 0.5021], ["Ga", 0.6667, 0.3333, 0.5021], ["Ga", 0.8333, 0.6667, 0.5021], ["Ga", 0.8333, 0.1667, 0.5021], ["N", 0.1667, 0.6667, 0.4881], ["N", 0.3333, 1.0, 0.4881], ["N", 0.1667, 0.1667, 0.4881], ["N", 0.3333, 0.5, 0.4881], ["N", 0.5, 0.8333, 0.4881], ["N", 0.5, 0.3333, 0.4881], ["N", 0.6667, 0.6667, 0.4881], ["N", 0.8333, 1.0, 0.4881], ["N", 0.6667, 0.1667, 0.4881], ["N", 0.8333, 0.5, 0.4881], ["N", 0.0, 0.8333, 0.4881], ["N", 1.0, 0.3333, 0.4881], ["Ga", 0.1667, 0.6667, 0.4451], ["Ga", 0.3333, 1.0, 0.4451], ["Ga", 0.1667, 0.1667, 0.4451], ["Ga", 0.3333, 0.5, 0.4451], ["Ga", 0.5, 0.8333, 0.4451], ["Ga", 0.5, 0.3333, 0.4451], ["Ga", 0.6667, 0.6667, 0.4451], ["Ga", 0.8333, 1.0, 0.4451], ["Ga", 0.6667, 0.1667, 0.4451], ["Ga", 0.8333, 0.5, 0.4451], ["Ga", 0.0, 0.8333, 0.4451], ["Ga", 1.0, 0.3333, 0.4451], ["N", 0.0, 0.5, 0.431], ["N", 0.1667, 0.8333, 0.431], ["N", 0.0, 0.0, 0.431], ["N", 0.1667, 0.3333, 0.431], ["N", 0.3333, 0.6667, 0.431], ["N", 0.3333, 0.1667, 0.431], ["N", 0.5, 0.5, 0.431], ["N", 0.6667, 0.8333, 0.431], ["N", 0.5, 0.0, 0.431], ["N", 0.6667, 0.3333, 0.431], ["N", 0.8333, 0.6667, 0.431], ["N", 0.8333, 0.1667, 0.431], ["Ga", 0.0, 0.5, 0.388], ["Ga", 0.1667, 0.8333, 0.388], ["Ga", 0.0, 0.0, 0.388], ["Ga", 0.1667, 0.3333, 0.388], ["Ga", 0.3333, 0.6667, 0.388], ["Ga", 0.3333, 0.1667, 0.388], ["Ga", 0.5, 0.5, 0.388], ["Ga", 0.6667, 0.8333, 0.388], ["Ga", 0.5, 0.0, 0.388], ["Ga", 0.6667, 0.3333, 0.388], ["Ga", 0.8333, 0.6667, 0.388], ["Ga", 0.8333, 0.1667, 0.388], ["N", 0.1667, 0.6667, 0.374], ["N", 0.3333, 1.0, 0.374], ["N", 0.1667, 0.1667, 0.374], ["N", 0.3333, 0.5, 0.374], ["N", 0.5, 0.8333, 0.374], ["N", 0.5, 0.3333, 0.374], ["N", 0.6667, 0.6667, 0.374], ["N", 0.8333, 1.0, 0.374], ["N", 0.6667, 0.1667, 0.374], ["N", 0.8333, 0.5, 0.374], ["N", 0.0, 0.8333, 0.374], ["N", 1.0, 0.3333, 0.374], ["H", 0.3333, 1.0, 0.3516], ["H", 0.1667, 0.1667, 0.3516], ["H", 0.3333, 0.5, 0.3516], ["H", 0.5, 0.8333, 0.3516], ["H", 0.6667, 0.6667, 0.3516], ["H", 0.6667, 0.1667, 0.3516], ["H", 0.8333, 0.5, 0.3516], ["H", 0.0, 0.8333, 0.3516], ["H", 1.0, 0.3333, 0.3516], ["Ga", 0.9989, 0.5032, 0.9992], ["Ga", 0.1728, 0.8285, 0.0027], ["Ga", 0.0065, 0.0016, 0.0015], ["Ga", 0.1663, 0.3394, 0.0012], ["Ga", 0.3445, 0.6643, 0.9993], ["Ga", 0.3318, 0.1658, 0.9999], ["Ga", 0.5009, 0.4965, 0.9986], ["Ga", 0.6677, 0.8353, 0.008], ["Ga", 0.5006, 0.9995, 0.9982], ["Ga", 0.6653, 0.3322, 0.9977], ["Ga", 0.8389, 0.6743, 0.9991], ["Ga", 0.837, 0.1728, 0.9963], ["N", 0.1733, 0.6599, 0.0144], ["N", 0.3365, 0.0014, 0.0144], ["N", 0.1682, 0.1715, 0.0145], ["N", 0.3392, 0.4997, 0.0148], ["N", 0.5018, 0.8368, 0.0152], ["N", 0.501, 0.332, 0.0138], ["N", 0.6674, 0.6669, 0.0136], ["N", 0.8364, 0.0038, 0.0132], ["N", 0.6689, 0.1665, 0.0122], ["N", 0.8302, 0.5022, 0.0133], ["N", 0.0054, 0.8343, 0.0151], ["N", 0.9969, 0.3349, 0.0141], ["Ga", 0.1672, 0.6645, 0.057], ["Ga", 0.3343, 0.0009, 0.057], ["Ga", 0.168, 0.1681, 0.0571], ["Ga", 0.3344, 0.5002, 0.0571], ["Ga", 0.4979, 0.8339, 0.058], ["Ga", 0.5005, 0.3331, 0.0564], ["Ga", 0.6665, 0.6642, 0.0574], ["Ga", 0.8358, 0.0033, 0.0574], ["Ga", 0.6673, 0.167, 0.0556], ["Ga", 0.8326, 0.4996, 0.0562], ["Ga", 0.0005, 0.8329, 0.0574], ["Ga", 0.9992, 0.3337, 0.0566], ["N", 0.0, 0.5, 0.0711], ["N", 0.1667, 0.8333, 0.0711], ["N", 0.0, 0.0, 0.0711], ["N", 0.1667, 0.3333, 0.0711], ["N", 0.3333, 0.6667, 0.0711], ["N", 0.3333, 0.1667, 0.0711], ["N", 0.5, 0.5, 0.0711], ["N", 0.6667, 0.8333, 0.0711], ["N", 0.5, 0.0, 0.0711], ["N", 0.6667, 0.3333, 0.0711], ["N", 0.8333, 0.6667, 0.0711], ["N", 0.8333, 0.1667, 0.0711], ["Ga", 0.0, 0.5, 0.1141], ["Ga", 0.1667, 0.8333, 0.1141], ["Ga", 0.0, 0.0, 0.1141], ["Ga", 0.1667, 0.3333, 0.1141], ["Ga", 0.3333, 0.6667, 0.1141], ["Ga", 0.3333, 0.1667, 0.1141], ["Ga", 0.5, 0.5, 0.1141], ["Ga", 0.6667, 0.8333, 0.1141], ["Ga", 0.5, 0.0, 0.1141], ["Ga", 0.6667, 0.3333, 0.1141], ["Ga", 0.8333, 0.6667, 0.1141], ["Ga", 0.8333, 0.1667, 0.1141], ["N", 0.1667, 0.6667, 0.1281], ["N", 0.3333, 1.0, 0.1281], ["N", 0.1667, 0.1667, 0.1281], ["N", 0.3333, 0.5, 0.1281], ["N", 0.5, 0.8333, 0.1281], ["N", 0.5, 0.3333, 0.1281], ["N", 0.6667, 0.6667, 0.1281], ["N", 0.8333, 1.0, 0.1281], ["N", 0.6667, 0.1667, 0.1281], ["N", 0.8333, 0.5, 0.1281], ["N", 0.0, 0.8333, 0.1281], ["N", 1.0, 0.3333, 0.1281], ["Ga", 0.1667, 0.6667, 0.1711], ["Ga", 0.3333, 1.0, 0.1711], ["Ga", 0.1667, 0.1667, 0.1711], ["Ga", 0.3333, 0.5, 0.1711], ["Ga", 0.5, 0.8333, 0.1711], ["Ga", 0.5, 0.3333, 0.1711], ["Ga", 0.6667, 0.6667, 0.1711], ["Ga", 0.8333, 1.0, 0.1711], ["Ga", 0.6667, 0.1667, 0.1711], ["Ga", 0.8333, 0.5, 0.1711], ["Ga", 0.0, 0.8333, 0.1711], ["Ga", 1.0, 0.3333, 0.1711], ["N", 0.0, 0.5, 0.1852], ["N", 0.1667, 0.8333, 0.1852], ["N", 0.0, 0.0, 0.1852], ["N", 0.1667, 0.3333, 0.1852], ["N", 0.3333, 0.6667, 0.1852], ["N", 0.3333, 0.1667, 0.1852], ["N", 0.5, 0.5, 0.1852], ["N", 0.6667, 0.8333, 0.1852], ["N", 0.5, 0.0, 0.1852], ["N", 0.6667, 0.3333, 0.1852], ["N", 0.8333, 0.6667, 0.1852], ["N", 0.8333, 0.1667, 0.1852], ["Ga", 0.0, 0.5, 0.2282], ["Ga", 0.1667, 0.8333, 0.2282], ["Ga", 0.0, 0.0, 0.2282], ["Ga", 0.1667, 0.3333, 0.2282], ["Ga", 0.3333, 0.6667, 0.2282], ["Ga", 0.3333, 0.1667, 0.2282], ["Ga", 0.5, 0.5, 0.2282], ["Ga", 0.6667, 0.8333, 0.2282], ["Ga", 0.5, 0.0, 0.2282], ["Ga", 0.6667, 0.3333, 0.2282], ["Ga", 0.8333, 0.6667, 0.2282], ["Ga", 0.8333, 0.1667, 0.2282], ["N", 0.1667, 0.6667, 0.2422], ["N", 0.3333, 1.0, 0.2422], ["N", 0.1667, 0.1667, 0.2422], ["N", 0.3333, 0.5, 0.2422], ["N", 0.5, 0.8333, 0.2422], ["N", 0.5, 0.3333, 0.2422], ["N", 0.6667, 0.6667, 0.2422], ["N", 0.8333, 1.0, 0.2422], ["N", 0.6667, 0.1667, 0.2422], ["N", 0.8333, 0.5, 0.2422], ["N", 0.0, 0.8333, 0.2422], ["N", 1.0, 0.3333, 0.2422], ["H", 0.3333, 1.0, 0.2646], ["H", 0.1667, 0.1667, 0.2646], ["H", 0.3333, 0.5, 0.2646], ["H", 0.5, 0.8333, 0.2646], ["H", 0.6667, 0.6667, 0.2646], ["H", 0.6667, 0.1667, 0.2646], ["H", 0.8333, 0.5, 0.2646], ["H", 0.0, 0.8333, 0.2646], ["H", 1.0, 0.3333, 0.2646], ["O", 0.8924, 0.6845, 0.8413], ["O", 0.7779, 0.1759, 0.8522], ["Si", 0.7264, 0.2612, 0.8738], ["O", 0.5348, 0.1037, 0.6528], ["Dy", 0.5651, 0.6698, 0.9289], ["O", 0.6505, 0.3218, 0.9568], ["Dy", 0.7372, 0.362, 0.741], ["Dy", 0.9256, 0.6264, 0.681], ["Si", 0.5878, 0.6724, 0.8224], ["O", 0.0289, 0.1578, 0.7073], ["O", 0.2106, 0.4564, 0.7184], ["Dy", 0.2138, 0.958, 0.6845], ["O", 0.9805, 0.489, 0.6548], ["O", 0.8183, 0.17, 0.6599], ["O", 0.4106, 0.5092, 0.8993], ["Dy", 0.6468, 0.8, 0.7484], ["Dy", 0.358, 0.9558, 0.8667], ["O", 0.955, 0.4547, 0.8298], ["O", 0.7431, 0.44, 0.6967], ["Dy", 0.6191, 0.0122, 0.6847], ["O", 0.4168, 0.6877, 0.961], ["Dy", 0.3166, 0.4052, 0.8002], ["O", 0.5551, 0.5116, 0.8275], ["O", 0.2921, 0.2066, 0.7947], ["O", 0.8446, 0.7013, 0.959], ["O", 0.7213, 0.7261, 0.7134], ["Dy", 0.8023, 0.5187, 0.9344], ["O", 0.236, 0.0041, 0.7324], ["O", 0.5237, 0.4494, 0.6524], ["O", 0.6835, 0.7379, 0.7937], ["Dy", 0.1594, 0.1539, 0.8715], ["O", 0.1033, 0.9329, 0.7975], ["O", 0.1045, 0.3534, 0.7832], ["O", 0.8475, 0.3734, 0.8962], ["Dy", 0.0204, 0.6023, 0.8672], ["O", 0.9003, 0.565, 0.7668], ["O", 0.6807, 0.7838, 0.8484], ["O", 0.8994, 0.3128, 0.735], ["O", 0.3762, 0.0146, 0.7955], ["Dy", 0.6409, 0.0951, 0.804], ["O", 0.1598, 0.7806, 0.6568], ["O", 0.4245, 0.4222, 0.7086], ["O", 0.9665, 0.6919, 0.9043], ["O", 0.8379, 0.0946, 0.7956], ["O", 0.6673, 0.345, 0.8546], ["Dy", 0.3125, 0.5894, 0.8698], ["Dy", 0.3227, 0.7794, 0.934], ["O", 0.3281, 0.1674, 0.6602], ["Dy", 0.8483, 0.7753, 0.8798], ["O", 0.5346, 0.9118, 0.7732], ["Dy", 0.5496, 0.2859, 0.6778], ["Dy", 0.5815, 0.6401, 0.6769], ["O", 0.5945, 0.1258, 0.8908], ["O", 0.3803, 0.2394, 0.8975], ["O", 0.7396, 0.8751, 0.9087], ["Dy", 0.9878, 0.2712, 0.8263], ["Dy", 0.88, 0.9241, 0.6912], ["O", 0.4538, 0.6777, 0.714], ["Dy", 0.9383, 0.1437, 0.7504], ["Dy", 0.2234, 0.2636, 0.685], ["O", 0.6752, 0.2914, 0.7866], ["Dy", 0.0789, 0.5189, 0.7548], ["O", 0.5051, 0.4908, 0.9581], ["Dy", 0.7939, 0.4919, 0.8119], ["Dy", 0.6495, 0.9457, 0.8734], ["O", 0.2905, 0.9395, 0.9109], ["Dy", 0.0781, 0.8701, 0.9354], ["Dy", 0.2671, 0.6743, 0.6875], ["O", 0.6821, 0.5783, 0.9015], ["O", 0.4854, 0.9802, 0.9581], ["Si", 0.2604, 0.057, 0.8066], ["O", 0.8077, 0.7021, 0.6554], ["O", 0.0524, 0.0138, 0.6583], ["O", 0.6785, 0.8668, 0.66], ["O", 0.7428, 0.9955, 0.7214], ["O", 0.2129, 0.3682, 0.8453], ["O", 0.3249, 0.165, 0.9594], ["Dy", 0.3497, 0.7923, 0.8037], ["O", 0.5137, 0.9438, 0.8378], ["O", 0.2326, 0.7388, 0.8478], ["Dy", 0.4102, 0.9851, 0.7441], ["O", 0.1478, 0.3541, 0.6559], ["O", 0.4559, 0.7916, 0.8944], ["O", 0.5687, 0.1685, 0.7174], ["O", 0.1813, 0.7994, 0.9637], ["Dy", 0.9767, 0.3403, 0.6869], ["Dy", 0.8964, 0.9199, 0.8079], ["O", 0.4278, 0.6484, 0.8216], ["O", 0.0259, 0.9682, 0.8985], ["O", 0.1739, 0.3762, 0.9618], ["O", 0.0179, 0.9997, 0.9616], ["O", 0.9702, 0.5032, 0.9594], ["O", 0.4141, 0.5401, 0.7616], ["O", 0.3923, 0.6565, 0.6539], ["O", 0.3836, 0.8918, 0.6996], ["O", 0.9761, 0.0691, 0.8438], ["O", 0.0077, 0.825, 0.705], ["Dy", 0.0255, 0.3857, 0.9307], ["O", 0.0935, 0.2435, 0.9083], ["Dy", 0.9207, 0.0542, 0.9295], ["Dy", 0.5287, 0.4213, 0.8733], ["Dy", 0.0476, 0.8251, 0.7524], ["O", 0.8636, 0.1812, 0.956], ["O", 0.269, 0.0646, 0.8429], ["O", 0.9071, 0.9254, 0.7591], ["Si", 0.3749, 0.517, 0.7273], ["Dy", 0.3093, 0.3311, 0.9352], ["Dy", 0.4786, 0.1416, 0.9329], ["O", 0.2179, 0.7468, 0.7645], ["O", 0.0612, 0.5794, 0.7101], ["O", 0.1593, 0.5713, 0.9014]]}, "structure_after_r2scan": {"lattice_angstrom": [[9.567, 5.524, 0.0], [-9.567, 5.524, 0.0], [0.0, 0.0, 45.533]], "sites_fractional": [["Ga", 0.9998, 0.4989, 0.6158], ["Ga", 0.1628, 0.8209, 0.6168], ["Ga", 0.0073, 0.002, 0.6191], ["Ga", 0.1625, 0.3374, 0.6159], ["Ga", 0.3422, 0.6659, 0.6158], ["Ga", 0.3277, 0.1629, 0.6178], ["Ga", 0.4988, 0.4899, 0.6143], ["Ga", 0.6674, 0.8427, 0.6187], ["Ga", 0.5011, 0.0157, 0.6164], ["Ga", 0.6676, 0.3333, 0.608], ["Ga", 0.8251, 0.6763, 0.6166], ["Ga", 0.8336, 0.1684, 0.6193], ["N", 0.1706, 0.6613, 0.6017], ["N", 0.3256, 0.9963, 0.6032], ["N", 0.1676, 0.1708, 0.6029], ["N", 0.3343, 0.4956, 0.6013], ["N", 0.5028, 0.8455, 0.6034], ["N", 0.4948, 0.3215, 0.6002], ["N", 0.6574, 0.6702, 0.602], ["N", 0.8388, 0.0032, 0.6044], ["N", 0.673, 0.1692, 0.6005], ["N", 0.832, 0.5074, 0.6027], ["N", 0.0013, 0.8334, 0.6028], ["N", 0.9945, 0.3312, 0.6017], ["Ga", 0.1678, 0.6663, 0.5592], ["Ga", 0.332, 0.9995, 0.5599], ["Ga", 0.1665, 0.1671, 0.56], ["Ga", 0.3328, 0.4991, 0.559], ["Ga", 0.5011, 0.8352, 0.5601], ["Ga", 0.4973, 0.3313, 0.5577], ["Ga", 0.6655, 0.6681, 0.5594], ["Ga", 0.8346, 0.0006, 0.5607], ["Ga", 0.6681, 0.165, 0.5581], ["Ga", 0.8353, 0.5033, 0.5588], ["Ga", 0.0007, 0.8343, 0.5599], ["Ga", 0.9987, 0.3321, 0.5594], ["N", 0.0, 0.5, 0.5451], ["N", 0.1667, 0.8333, 0.5451], ["N", 0.0, 0.0, 0.5451], ["N", 0.1667, 0.3333, 0.5451], ["N", 0.3333, 0.6667, 0.5451], ["N", 0.3333, 0.1667, 0.5451], ["N", 0.5, 0.5, 0.5451], ["N", 0.6667, 0.8333, 0.5451], ["N", 0.5, 0.0, 0.5451], ["N", 0.6667, 0.3333, 0.5451], ["N", 0.8333, 0.6667, 0.5451], ["N", 0.8333, 0.1667, 0.5451], ["Ga", 0.0, 0.5, 0.5021], ["Ga", 0.1667, 0.8333, 0.5021], ["Ga", 0.0, 0.0, 0.5021], ["Ga", 0.1667, 0.3333, 0.5021], ["Ga", 0.3333, 0.6667, 0.5021], ["Ga", 0.3333, 0.1667, 0.5021], ["Ga", 0.5, 0.5, 0.5021], ["Ga", 0.6667, 0.8333, 0.5021], ["Ga", 0.5, 0.0, 0.5021], ["Ga", 0.6667, 0.3333, 0.5021], ["Ga", 0.8333, 0.6667, 0.5021], ["Ga", 0.8333, 0.1667, 0.5021], ["N", 0.1667, 0.6667, 0.4881], ["N", 0.3333, 1.0, 0.4881], ["N", 0.1667, 0.1667, 0.4881], ["N", 0.3333, 0.5, 0.4881], ["N", 0.5, 0.8333, 0.4881], ["N", 0.5, 0.3333, 0.4881], ["N", 0.6667, 0.6667, 0.4881], ["N", 0.8333, 1.0, 0.4881], ["N", 0.6667, 0.1667, 0.4881], ["N", 0.8333, 0.5, 0.4881], ["N", 0.0, 0.8333, 0.4881], ["N", 1.0, 0.3333, 0.4881], ["Ga", 0.1667, 0.6667, 0.4451], ["Ga", 0.3333, 1.0, 0.4451], ["Ga", 0.1667, 0.1667, 0.4451], ["Ga", 0.3333, 0.5, 0.4451], ["Ga", 0.5, 0.8333, 0.4451], ["Ga", 0.5, 0.3333, 0.4451], ["Ga", 0.6667, 0.6667, 0.4451], ["Ga", 0.8333, 1.0, 0.4451], ["Ga", 0.6667, 0.1667, 0.4451], ["Ga", 0.8333, 0.5, 0.4451], ["Ga", 0.0, 0.8333, 0.4451], ["Ga", 1.0, 0.3333, 0.4451], ["N", 0.0, 0.5, 0.431], ["N", 0.1667, 0.8333, 0.431], ["N", 0.0, 0.0, 0.431], ["N", 0.1667, 0.3333, 0.431], ["N", 0.3333, 0.6667, 0.431], ["N", 0.3333, 0.1667, 0.431], ["N", 0.5, 0.5, 0.431], ["N", 0.6667, 0.8333, 0.431], ["N", 0.5, 0.0, 0.431], ["N", 0.6667, 0.3333, 0.431], ["N", 0.8333, 0.6667, 0.431], ["N", 0.8333, 0.1667, 0.431], ["Ga", 0.0, 0.5, 0.388], ["Ga", 0.1667, 0.8333, 0.388], ["Ga", 0.0, 0.0, 0.388], ["Ga", 0.1667, 0.3333, 0.388], ["Ga", 0.3333, 0.6667, 0.388], ["Ga", 0.3333, 0.1667, 0.388], ["Ga", 0.5, 0.5, 0.388], ["Ga", 0.6667, 0.8333, 0.388], ["Ga", 0.5, 0.0, 0.388], ["Ga", 0.6667, 0.3333, 0.388], ["Ga", 0.8333, 0.6667, 0.388], ["Ga", 0.8333, 0.1667, 0.388], ["N", 0.1667, 0.6667, 0.374], ["N", 0.3333, 1.0, 0.374], ["N", 0.1667, 0.1667, 0.374], ["N", 0.3333, 0.5, 0.374], ["N", 0.5, 0.8333, 0.374], ["N", 0.5, 0.3333, 0.374], ["N", 0.6667, 0.6667, 0.374], ["N", 0.8333, 1.0, 0.374], ["N", 0.6667, 0.1667, 0.374], ["N", 0.8333, 0.5, 0.374], ["N", 0.0, 0.8333, 0.374], ["N", 1.0, 0.3333, 0.374], ["H", 0.3333, 1.0, 0.3516], ["H", 0.1667, 0.1667, 0.3516], ["H", 0.3333, 0.5, 0.3516], ["H", 0.5, 0.8333, 0.3516], ["H", 0.6667, 0.6667, 0.3516], ["H", 0.6667, 0.1667, 0.3516], ["H", 0.8333, 0.5, 0.3516], ["H", 0.0, 0.8333, 0.3516], ["H", 1.0, 0.3333, 0.3516], ["Ga", 0.9967, 0.5017, 0.999], ["Ga", 0.171, 0.8273, 0.0027], ["Ga", 0.0047, 0.0001, 0.0012], ["Ga", 0.1645, 0.3386, 0.0009], ["Ga", 0.3426, 0.6629, 0.9995], ["Ga", 0.3303, 0.1647, 1.0], ["Ga", 0.4987, 0.4948, 0.9982], ["Ga", 0.6655, 0.8335, 0.0078], ["Ga", 0.498, 0.997, 0.9982], ["Ga", 0.6625, 0.3293, 0.9977], ["Ga", 0.837, 0.6723, 0.9992], ["Ga", 0.8351, 0.1706, 0.9966], ["N", 0.1715, 0.6585, 0.0144], ["N", 0.3348, 0.0003, 0.0144], ["N", 0.1664, 0.1704, 0.0143], ["N", 0.3376, 0.4982, 0.0147], ["N", 0.5, 0.8351, 0.0152], ["N", 0.4993, 0.331, 0.0137], ["N", 0.6656, 0.6652, 0.0135], ["N", 0.835, 0.002, 0.0132], ["N", 0.6668, 0.1643, 0.0122], ["N", 0.8283, 0.5002, 0.0132], ["N", 0.0039, 0.8331, 0.0149], ["N", 0.9955, 0.3339, 0.014], ["Ga", 0.1669, 0.6642, 0.0569], ["Ga", 0.3341, 0.0008, 0.0569], ["Ga", 0.1677, 0.1681, 0.0569], ["Ga", 0.3342, 0.4998, 0.0569], ["Ga", 0.4977, 0.8339, 0.0579], ["Ga", 0.5003, 0.333, 0.0563], ["Ga", 0.6662, 0.6639, 0.0573], ["Ga", 0.8355, 0.003, 0.0572], ["Ga", 0.6669, 0.1667, 0.0556], ["Ga", 0.8323, 0.4993, 0.0561], ["Ga", 0.0003, 0.8329, 0.0573], ["Ga", 0.9991, 0.3337, 0.0565], ["N", 0.0, 0.5, 0.0711], ["N", 0.1667, 0.8333, 0.0711], ["N", 0.0, 0.0, 0.0711], ["N", 0.1667, 0.3333, 0.0711], ["N", 0.3333, 0.6667, 0.0711], ["N", 0.3333, 0.1667, 0.0711], ["N", 0.5, 0.5, 0.0711], ["N", 0.6667, 0.8333, 0.0711], ["N", 0.5, 0.0, 0.0711], ["N", 0.6667, 0.3333, 0.0711], ["N", 0.8333, 0.6667, 0.0711], ["N", 0.8333, 0.1667, 0.0711], ["Ga", 0.0, 0.5, 0.1141], ["Ga", 0.1667, 0.8333, 0.1141], ["Ga", 0.0, 0.0, 0.1141], ["Ga", 0.1667, 0.3333, 0.1141], ["Ga", 0.3333, 0.6667, 0.1141], ["Ga", 0.3333, 0.1667, 0.1141], ["Ga", 0.5, 0.5, 0.1141], ["Ga", 0.6667, 0.8333, 0.1141], ["Ga", 0.5, 0.0, 0.1141], ["Ga", 0.6667, 0.3333, 0.1141], ["Ga", 0.8333, 0.6667, 0.1141], ["Ga", 0.8333, 0.1667, 0.1141], ["N", 0.1667, 0.6667, 0.1281], ["N", 0.3333, 1.0, 0.1281], ["N", 0.1667, 0.1667, 0.1281], ["N", 0.3333, 0.5, 0.1281], ["N", 0.5, 0.8333, 0.1281], ["N", 0.5, 0.3333, 0.1281], ["N", 0.6667, 0.6667, 0.1281], ["N", 0.8333, 1.0, 0.1281], ["N", 0.6667, 0.1667, 0.1281], ["N", 0.8333, 0.5, 0.1281], ["N", 0.0, 0.8333, 0.1281], ["N", 1.0, 0.3333, 0.1281], ["Ga", 0.1667, 0.6667, 0.1711], ["Ga", 0.3333, 1.0, 0.1711], ["Ga", 0.1667, 0.1667, 0.1711], ["Ga", 0.3333, 0.5, 0.1711], ["Ga", 0.5, 0.8333, 0.1711], ["Ga", 0.5, 0.3333, 0.1711], ["Ga", 0.6667, 0.6667, 0.1711], ["Ga", 0.8333, 1.0, 0.1711], ["Ga", 0.6667, 0.1667, 0.1711], ["Ga", 0.8333, 0.5, 0.1711], ["Ga", 0.0, 0.8333, 0.1711], ["Ga", 1.0, 0.3333, 0.1711], ["N", 0.0, 0.5, 0.1852], ["N", 0.1667, 0.8333, 0.1852], ["N", 0.0, 0.0, 0.1852], ["N", 0.1667, 0.3333, 0.1852], ["N", 0.3333, 0.6667, 0.1852], ["N", 0.3333, 0.1667, 0.1852], ["N", 0.5, 0.5, 0.1852], ["N", 0.6667, 0.8333, 0.1852], ["N", 0.5, 0.0, 0.1852], ["N", 0.6667, 0.3333, 0.1852], ["N", 0.8333, 0.6667, 0.1852], ["N", 0.8333, 0.1667, 0.1852], ["Ga", 0.0, 0.5, 0.2282], ["Ga", 0.1667, 0.8333, 0.2282], ["Ga", 0.0, 0.0, 0.2282], ["Ga", 0.1667, 0.3333, 0.2282], ["Ga", 0.3333, 0.6667, 0.2282], ["Ga", 0.3333, 0.1667, 0.2282], ["Ga", 0.5, 0.5, 0.2282], ["Ga", 0.6667, 0.8333, 0.2282], ["Ga", 0.5, 0.0, 0.2282], ["Ga", 0.6667, 0.3333, 0.2282], ["Ga", 0.8333, 0.6667, 0.2282], ["Ga", 0.8333, 0.1667, 0.2282], ["N", 0.1667, 0.6667, 0.2422], ["N", 0.3333, 1.0, 0.2422], ["N", 0.1667, 0.1667, 0.2422], ["N", 0.3333, 0.5, 0.2422], ["N", 0.5, 0.8333, 0.2422], ["N", 0.5, 0.3333, 0.2422], ["N", 0.6667, 0.6667, 0.2422], ["N", 0.8333, 1.0, 0.2422], ["N", 0.6667, 0.1667, 0.2422], ["N", 0.8333, 0.5, 0.2422], ["N", 0.0, 0.8333, 0.2422], ["N", 1.0, 0.3333, 0.2422], ["H", 0.3333, 1.0, 0.2646], ["H", 0.1667, 0.1667, 0.2646], ["H", 0.3333, 0.5, 0.2646], ["H", 0.5, 0.8333, 0.2646], ["H", 0.6667, 0.6667, 0.2646], ["H", 0.6667, 0.1667, 0.2646], ["H", 0.8333, 0.5, 0.2646], ["H", 0.0, 0.8333, 0.2646], ["H", 1.0, 0.3333, 0.2646], ["O", 0.8796, 0.6726, 0.8414], ["O", 0.7674, 0.1661, 0.8524], ["Si", 0.7155, 0.2516, 0.8739], ["O", 0.5291, 0.1061, 0.653], ["Dy", 0.552, 0.663, 0.9276], ["O", 0.6434, 0.3145, 0.957], ["Dy", 0.7263, 0.3546, 0.7413], ["Dy", 0.9167, 0.6215, 0.6811], ["Si", 0.5741, 0.6609, 0.8221], ["O", 0.0101, 0.1482, 0.7071], ["O", 0.1957, 0.4453, 0.7179], ["Dy", 0.2065, 0.9538, 0.6848], ["O", 0.9852, 0.4927, 0.6553], ["O", 0.8108, 0.1678, 0.6599], ["O", 0.3987, 0.498, 0.8988], ["Dy", 0.6329, 0.7881, 0.7483], ["Dy", 0.3479, 0.9508, 0.8668], ["O", 0.9422, 0.4444, 0.8297], ["O", 0.7399, 0.4288, 0.6959], ["Dy", 0.6112, 0.0111, 0.685], ["O", 0.4127, 0.6849, 0.9611], ["Dy", 0.3017, 0.3954, 0.7999], ["O", 0.5413, 0.5004, 0.8273], ["O", 0.2798, 0.1972, 0.7955], ["O", 0.8428, 0.6959, 0.9591], ["O", 0.709, 0.7161, 0.7128], ["Dy", 0.7931, 0.5117, 0.9344], ["O", 0.2252, 0.9959, 0.7327], ["O", 0.5308, 0.4514, 0.6519], ["O", 0.6698, 0.7252, 0.7932], ["Dy", 0.1478, 0.146, 0.8712], ["O", 0.089, 0.924, 0.7969], ["O", 0.0903, 0.3427, 0.783], ["O", 0.8366, 0.3639, 0.8963], ["Dy", 0.0097, 0.5937, 0.8669], ["O", 0.888, 0.5543, 0.767], ["O", 0.6675, 0.7728, 0.848], ["O", 0.8876, 0.3061, 0.735], ["O", 0.3621, 0.0036, 0.7959], ["Dy", 0.6288, 0.0837, 0.8042], ["O", 0.1548, 0.7788, 0.6568], ["O", 0.4098, 0.4103, 0.707], ["O", 0.9553, 0.6831, 0.904], ["O", 0.8244, 0.0817, 0.7959], ["O", 0.6562, 0.3349, 0.8546], ["Dy", 0.3009, 0.5796, 0.8696], ["Dy", 0.3121, 0.7701, 0.9339], ["O", 0.319, 0.1634, 0.6598], ["Dy", 0.8384, 0.7674, 0.8797], ["O", 0.5212, 0.9011, 0.7737], ["Dy", 0.5359, 0.2832, 0.6793], ["Dy", 0.5696, 0.637, 0.6763], ["O", 0.5833, 0.1157, 0.8908], ["O", 0.3714, 0.2299, 0.8971], ["O", 0.7315, 0.8665, 0.9085], ["Dy", 0.9751, 0.2603, 0.8262], ["Dy", 0.8684, 0.9163, 0.6911], ["O", 0.44, 0.6662, 0.7137], ["Dy", 0.9209, 0.1332, 0.7504], ["Dy", 0.2032, 0.2477, 0.6846], ["O", 0.665, 0.28, 0.7866], ["Dy", 0.0657, 0.5111, 0.7554], ["O", 0.4987, 0.4859, 0.9577], ["Dy", 0.7814, 0.4806, 0.812], ["Dy", 0.6398, 0.9364, 0.8733], ["O", 0.2822, 0.9311, 0.9112], ["Dy", 0.0673, 0.8599, 0.9352], ["Dy", 0.2555, 0.6688, 0.6877], ["O", 0.6719, 0.5701, 0.9014], ["O", 0.4768, 0.9732, 0.9583], ["Si", 0.2457, 0.0459, 0.8066], ["O", 0.8052, 0.7057, 0.6555], ["O", 0.0463, 0.0148, 0.6589], ["O", 0.6705, 0.8643, 0.66], ["O", 0.7271, 0.9855, 0.722], ["O", 0.1978, 0.3591, 0.8451], ["O", 0.3211, 0.1623, 0.9596], ["Dy", 0.3366, 0.7834, 0.804], ["O", 0.5012, 0.9333, 0.838], ["O", 0.2226, 0.7322, 0.8485], ["Dy", 0.4003, 0.9767, 0.7444], ["O", 0.1393, 0.3484, 0.6559], ["O", 0.4493, 0.7779, 0.895], ["O", 0.5566, 0.1615, 0.718], ["O", 0.1743, 0.7942, 0.9639], ["Dy", 0.968, 0.338, 0.6874], ["Dy", 0.8815, 0.9085, 0.8075], ["O", 0.4143, 0.6377, 0.821], ["O", 0.0171, 0.9606, 0.8982], ["O", 0.169, 0.3739, 0.9614], ["O", 0.0117, 0.9943, 0.9613], ["O", 0.9642, 0.4981, 0.9592], ["O", 0.4018, 0.5234, 0.7605], ["O", 0.3833, 0.6535, 0.6541], ["O", 0.3746, 0.8864, 0.6997], ["O", 0.9633, 0.0581, 0.8436], ["O", 0.9991, 0.8212, 0.7046], ["Dy", 0.0164, 0.3776, 0.9305], ["O", 0.0851, 0.2356, 0.9084], ["Dy", 0.9124, 0.0466, 0.9292], ["Dy", 0.5192, 0.4134, 0.8731], ["Dy", 0.0357, 0.8159, 0.7521], ["O", 0.859, 0.1752, 0.9563], ["O", 0.2514, 0.0498, 0.843], ["O", 0.8916, 0.9144, 0.7585], ["Si", 0.3602, 0.504, 0.7264], ["Dy", 0.3019, 0.324, 0.9349], ["Dy", 0.4704, 0.1338, 0.933], ["O", 0.2055, 0.7386, 0.7645], ["O", 0.0515, 0.5773, 0.7111], ["O", 0.1497, 0.5639, 0.9014]]}, "definitions": "The barrier for holes is the channel's valence edge less the insulator's, and that for electrons is the insulator's conduction edge less the channel's. By our own rule, the glass's valence edge passes over one filled level for every 20 anions, which in oxides usually puts it 0.2 to 0.7 eV under the highest, and with nitrogen can put it further. Its conduction edge passes over up to as many empty levels that are spread over fewer than ten atoms.", "run_times": ["r²SCAN and HSE06 on the channel's crystal in our DFT code (4 atoms): 11 s on 16 vCPUs (Intel Xeon).", "melt, quench and vibrations of the glass with PET-MAD, 6 runs (102 atoms): 1,871 to 2,344 s each on 4 vCPUs (AMD EPYC, Intel Xeon).", "r²SCAN relaxation of the glass in our DFT code, 6 runs (102 atoms): 235 to 372 s each on 16 vCPUs (AMD EPYC, Intel Xeon).", "levels of the glass in our DFT code, once with HSE06 and twice with dielectric-dependent PBE0, 6 runs (102 atoms): 291 to 630 s each on 16 vCPUs (AMD EPYC, Intel Xeon).", "melt and quench of the insulator on the channel with PET-MAD, 10 runs (279 atoms): 554 to 1,797 s each on 16 vCPUs (AMD EPYC, Intel Xeon).", "r²SCAN relaxation of the stack in our DFT code, 10 runs (369 atoms): 335 to 1,043 s each on 16 vCPUs (Intel Xeon)."]}